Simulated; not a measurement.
{"formula": "GeSi", "space_group": "F-43m", "property": "a dopant's or impurity's charge states, levels and formation energy", "of": {"defect": "Gd on Ge's site"}, "series": ["Guests on Ge's site in GeSi (F-43m)", "Gd on Ge's site in different crystals"], "results": {"r²SCAN": {"method": {"name": "r²SCAN supercell at one k-point, searched from several starting structures in PBEsol, corrected for its size, and set against HSE06's band edges, with the energies of the states that are stable or nearly so from a larger supercell of 128 atoms at four k-points, with the 4f electrons of Gd held in the core, as many as Gd³⁺ has", "program": "VASP 6.6.1 for the supercells and the alignment of the band edges, and our DFT code for the host's permittivities, gap in HSE06 and competing phases, with our own scripts for the search, the relaxations and the size correction", "known_error": "As it's run here, 23 levels of single acceptors were 0.20 eV from measured ones on average, or 48% of their mean depth, and mostly too deep. It gave no value for 1 more, which may be the harder ones. The tests of the method as it's run here weren't blind: the calculation, and our rules for which values count, were refined after results on those cases had been seen, though nothing was fitted to them. With earlier builds and no larger supercell, a blind test missed our pass mark on 15 acceptors, whose depths were 0.20 eV from measured ones on average (75% of the mean depth), and mostly too large. Any level at which the 4f shell of Gd gains or loses an electron is missing, and so is any charge that needs one. Formation energies were checked only for 8 interstitial 3d metals in Si, and were 0.43 eV (16%) from measured ones on average, and mostly too low.", "formation_energies": "They are VASP's, all raised by 0.02 eV, which is our DFT code's difference from it on single points at a charge of −1, each with its own elements. That is because VASP's PAW files here are lighter."}, "values": {"host_band_gap_in_HSE06_eV": 1.09, "stable_charges": [1, 0, -1], "transition_levels": [{"charges": "+1/0", "above_valence_band_eV": 0.27, "below_conduction_band_eV": 0.82}, {"charges": "0/-1", "above_valence_band_eV": 0.39, "below_conduction_band_eV": 0.71}], "formation_energy_with_fermi_level_at_valence_band_top_eV": {"+1": 2.11, "0": 2.38, "-1": 2.77}, "formation_energy_with_fermi_level_in_mid_gap_eV": 2.22, "growth_for_these_energies": {"chemical_potentials_from_elements_at_0_K_eV": {"Gd": 0.0, "Ge": 0.0}}, "unpaired_electrons_outside_4f_shells": {"+1": 0, "0": 1, "-1": 0}, "capture_of_a_carrier": {"check_of_the_relaxation_energy": {"method": "r²SCAN in VASP, on its own structures, corrected for each cell's size", "in_the_first_supercell_at_one_k_point_eV": 0.19, "in_128_atoms_with_four_k_points_eV": 0.19}, "charge_before": 0, "captures": "electron", "zero_phonon_line_eV": 0.71, "relaxation_energy_eV": 0.19, "mean_phonon_energy_meV": 22, "huang_rhys_factor": 8.8, "classical_barrier_to_nonradiative_capture_eV": 0.34, "emission_peak_if_radiative_eV": 0.51, "emission_width_at_300_K_eV": 0.24}}, "bader_charges": {"method": "Bader's partition of r²SCAN's density in our DFT code, on VASP's structures and spins, in units of e. They are usually much smaller than formal charges.", "by_the_cell's_charge": {"+1": {"guest": 1.49, "atom_that_it_replaces": -0.35, "nearest_neighbours": [{"element": "Ge", "count": 2, "mean_charge": -0.45, "in_the_perfect_crystal": -0.35}, {"element": "Si", "count": 4, "mean_charge": 0.03, "in_the_perfect_crystal": 0.35}]}, "0": {"guest": 1.49, "atom_that_it_replaces": -0.35, "nearest_neighbours": [{"element": "Ge", "count": 2, "mean_charge": -0.51, "in_the_perfect_crystal": -0.35}, {"element": "Si", "count": 4, "mean_charge": 0.02, "in_the_perfect_crystal": 0.35}]}, "−1": {"guest": 1.51, "atom_that_it_replaces": -0.35, "nearest_neighbours": [{"element": "Ge", "count": 2, "mean_charge": -0.58, "in_the_perfect_crystal": -0.35}, {"element": "Si", "count": 4, "mean_charge": 0.02, "in_the_perfect_crystal": 0.35}]}}}, "second_code": {"method": "Our DFT code repeated the stable states in r²SCAN as single points on VASP's structures and spins, with its own PAW files and its own energies of the elements. It then searched each for a lower electronic state, with the spin free and the atoms held. The structures, the band edges, any change in a larger supercell and any hydrogen-like estimate are taken from the first calculation, so those aren't checked.", "levels_above_valence_band": {"(+1/0)": {"VASP_eV": 0.27, "dft_eV": 0.27, "difference_as_percent_of_the_gap": 0.0}, "(0/−1)": {"VASP_eV": 0.39, "dft_eV": 0.39, "difference_as_percent_of_the_gap": 0.1}}, "formation_energy_from_the_elements_in_mid_gap": {"VASP_eV": 2.2, "dft_eV": 2.22, "difference_as_percent": 1.1}, "search_by_charge": {"+1": "It found no state more than 0.05 eV lower.", "0": "It found no state more than 0.05 eV lower.", "−1": "It found no state more than 0.05 eV lower."}}}, "HSE06": {"method": {"name": "HSE06 supercell at one k-point, with the atoms relaxed from where r²SCAN left them after a search in PBEsol, and corrected for its size, with r²SCAN's changes of energy in a larger supercell of 128 atoms at four k-points, with the 4f electrons of Gd held in the core, as many as Gd³⁺ has", "program": "Our DFT code, after the semilocal runs in VASP 6.6.1, with our own scripts for the search, the relaxations and the size correction", "known_error": "As it's run here, 22 levels of single acceptors were 0.12 eV from measured ones on average, or 29% of their mean depth. It gave no value for 2 more, which may be the harder ones. The tests of the method as it's run here weren't blind: the calculation, and our rules for which values count, were refined after results on those cases had been seen, though nothing was fitted to them. Any level at which the 4f shell of Gd gains or loses an electron is missing, and so is any charge that needs one."}, "values": {"host_band_gap_eV": 1.09, "stable_charges": [1, 0, -1], "transition_levels": [{"charges": "+1/0", "above_valence_band_eV": 0.25, "below_conduction_band_eV": 0.84}, {"charges": "0/-1", "above_valence_band_eV": 0.31, "below_conduction_band_eV": 0.78}]}}, "DD-RSH-CAM": {"method": {"name": "DD-RSH-CAM supercell at one k-point, with the atoms relaxed from where r²SCAN left them after a search in PBEsol, and corrected for its size, with r²SCAN's changes of energy in a larger supercell of 128 atoms at four k-points, with the 4f electrons of Gd held in the core, as many as Gd³⁺ has", "program": "Our DFT code, after the semilocal runs in VASP 6.6.1, with our own scripts for the search, the relaxations and the size correction", "known_error": "As it's run here, 20 levels of single acceptors were 0.53 eV from measured ones on average, or 122% of their mean depth, and mostly too deep. We count that as a miss. It gave no value for 4 more, which may be the harder ones. The tests of the method as it's run here weren't blind: the calculation, and our rules for which values count, were refined after results on those cases had been seen, though nothing was fitted to them. Any level at which the 4f shell of Gd gains or loses an electron is missing, and so is any charge that needs one."}, "values": {"host_band_gap_eV": 1.01, "stable_charges": [1, 0, -1], "transition_levels": [{"charges": "+1/0", "above_valence_band_eV": 0.24, "below_conduction_band_eV": 0.77}, {"charges": "0/-1", "above_valence_band_eV": 0.29, "below_conduction_band_eV": 0.72}], "capture_of_a_carrier": {"check_of_the_relaxation_energy": {"method": "r²SCAN in VASP, on its own structures, corrected for each cell's size", "in_the_first_supercell_at_one_k_point_eV": 0.19, "in_128_atoms_with_four_k_points_eV": 0.19}, "charge_before": 0, "captures": "electron", "zero_phonon_line_eV": 0.72, "relaxation_energy_eV": 0.25, "mean_phonon_energy_meV": 22, "huang_rhys_factor": 11.1, "classical_barrier_to_nonradiative_capture_eV": 0.22, "emission_peak_if_radiative_eV": 0.47, "emission_width_at_300_K_eV": 0.27}}}}, "formation_energy_from_the_elements_in_mid_gap": {"about": "The guest comes from its element at 0 K, and any atom that it replaces returns to its own, so no compound limits their chemical potentials. The Fermi level is in the middle of HSE06's gap, and each method has its own lowest charge there. The elements have r²SCAN's structures and magnetic orders in each method, but for weak moments and moves worth under 0.05 eV, and any change that r²SCAN found in a larger supercell is added in each. Unless it's noted otherwise, the r²SCAN and rev-vdW-DF2 values are VASP's, shifted by our DFT code's difference from it on single points in r²SCAN. The HSE06 value comes from the same code and supercells as its levels, with no dispersion forces. The rev-vdW-DF2 value comes from single points in VASP on r²SCAN's structures and spins, at each charge within 0.5 eV of the lowest in r²SCAN. HSE06's and rev-vdW-DF2's formation energies haven't been checked against measurements. The 4f electrons of Gd are held in the core, in the metal too, which may move all these values alike by some tenths of an eV.", "r²SCAN": {"program": "VASP, shifted towards our DFT code", "charge": -1, "energy_eV": 2.22}, "HSE06": {"program": "our DFT code", "charge": -1, "energy_eV": 2.25, "by_charge_with_fermi_level_at_valence_band_top_eV": {"+1": 2.23, "0": 2.48, "−1": 2.79}}, "rev-vdW-DF2": {"program": "VASP, shifted towards our DFT code", "charge": -1, "energy_eV": 1.85}, "agreement": {"on_the_sign": "they agree", "spread_eV": 0.4, "spread_as_percent_of_the_mean_size": 19}}, "explaining_quantities": {"about": "These are for the first supercell, and the charges that came out stable, except those whose energy is only an estimate. Each functional relaxes from the last one's structure, and stops once it's predicted to gain under 8 meV more (16 in r²SCAN, after its first step), so distances may be a few hundredths of an Å off its own minimum, or still the last one's. One k-point can split bonds that should be equal, by as much as 6% for a soft centre in a narrow gap, and so a splitting of that size doesn't show a real distortion. A guest's move off its site may be false too. Orbitals are Kohn–Sham ones at the supercell's one k-point, which misses the band edges, and count from that functional's own valence-band top with no correction for the cell's charge, so they aren't transition levels. The nearest atoms needn't all be bonded.", "host_band_edges_on_r²SCAN's_structure_with_the_mean_potentials_aligned": {"r²SCAN": {"valence_band_top_eV": 0.0, "conduction_band_bottom_eV": 0.78}, "HSE06": {"valence_band_top_eV": -0.21, "conduction_band_bottom_eV": 0.89}}, "host_static_permittivity_in_r²SCAN_principal_values": [13.0, 13.0, 13.0], "r²SCAN": {"moments_and_shares": "within VASP's atomic spheres", "nearest_atoms_of_the_replaced_atom_Å": {"Si": [2.4, 2.4, 2.41, 2.4]}, "by_charge": {"+1": {"nearest_atoms_Å": {"Si": [2.71, 2.82, 2.89, 2.9], "Ge": [3.23, 3.25, 3.39]}, "guest_off_its_site_Å": 1.15, "largest_move_of_a_host_atom_Å": 1.11, "the_cell's_moment_μB": 0, "highest_filled_orbital": {"eV": -0.38, "percent_on_the_guest": 3}, "lowest_empty_orbital": {"eV": 0.53, "percent_on_the_guest": 15}}, "0": {"nearest_atoms_Å": {"Si": [2.72, 2.85, 2.87, 2.87], "Ge": [3.19, 3.2]}, "guest_off_its_site_Å": 1.1, "largest_move_of_a_host_atom_Å": 1.3, "the_cell's_moment_μB": 1, "moment_on_the_guest_μB": 0.08, "highest_filled_orbital": {"eV": 0.18, "percent_on_the_guest": 15}, "lowest_empty_orbital": {"eV": 0.5, "percent_on_the_guest": 16}}, "-1": {"nearest_atoms_Å": {"Si": [2.73, 2.85, 2.86, 2.94], "Ge": [3.13, 3.14, 3.34]}, "guest_off_its_site_Å": 1.08, "largest_move_of_a_host_atom_Å": 1.54, "the_cell's_moment_μB": 0, "highest_filled_orbital": {"eV": 0.06, "percent_on_the_guest": 13}, "lowest_empty_orbital": {"eV": 1.1, "percent_on_the_guest": 26}}}}, "HSE06": {"moments_and_shares": "Hirshfeld's and Voronoi's, in our DFT code", "nearest_atoms_of_the_replaced_atom_Å": {"Si": [2.4, 2.4, 2.41, 2.4]}, "by_charge": {"+1": {"nearest_atoms_Å": {"Si": [2.72, 2.81, 2.91, 2.91], "Ge": [3.23, 3.25, 3.38, 3.39]}, "guest_off_its_site_Å": 1.16, "largest_move_of_a_host_atom_Å": 1.1, "the_cell's_moment_μB": 0, "highest_filled_orbital": {"eV": -0.45, "percent_on_the_guest": 2}, "lowest_empty_orbital": {"eV": 0.89, "percent_on_the_guest": 6}}, "0": {"nearest_atoms_Å": {"Si": [2.72, 2.84, 2.89, 2.89], "Ge": [3.19, 3.19]}, "guest_off_its_site_Å": 1.11, "largest_move_of_a_host_atom_Å": 1.29, "the_cell's_moment_μB": 1, "moment_on_the_guest_μB": 0.07, "highest_filled_orbital": {"eV": 0.22, "percent_on_the_guest": 6}, "lowest_empty_orbital": {"eV": 0.82, "percent_on_the_guest": 6}}, "-1": {"nearest_atoms_Å": {"Si": [2.74, 2.85, 2.87, 2.92], "Ge": [3.13, 3.14, 3.34]}, "guest_off_its_site_Å": 1.09, "largest_move_of_a_host_atom_Å": 1.53, "the_cell's_moment_μB": 0, "highest_filled_orbital": {"eV": 0.07, "percent_on_the_guest": 5}, "lowest_empty_orbital": {"eV": 1.45, "percent_on_the_guest": 13}}}}, "DD-RSH-CAM": {"moments_and_shares": "Hirshfeld's and Voronoi's, in our DFT code", "nearest_atoms_of_the_replaced_atom_Å": {"Si": [2.4, 2.4, 2.41, 2.4]}, "by_charge": {"+1": {"nearest_atoms_Å": {"Si": [2.73, 2.81, 2.9, 2.91], "Ge": [3.22, 3.24, 3.37, 3.38]}, "guest_off_its_site_Å": 1.18, "largest_move_of_a_host_atom_Å": 1.11, "the_cell's_moment_μB": 0, "highest_filled_orbital": {"eV": -0.42, "percent_on_the_guest": 1}, "lowest_empty_orbital": {"eV": 0.88, "percent_on_the_guest": 6}}, "0": {"nearest_atoms_Å": {"Si": [2.73, 2.84, 2.89, 2.89], "Ge": [3.18, 3.18]}, "guest_off_its_site_Å": 1.14, "largest_move_of_a_host_atom_Å": 1.31, "the_cell's_moment_μB": 1, "moment_on_the_guest_μB": 0.08, "highest_filled_orbital": {"eV": 0.22, "percent_on_the_guest": 6}, "lowest_empty_orbital": {"eV": 0.8, "percent_on_the_guest": 6}}, "-1": {"nearest_atoms_Å": {"Si": [2.74, 2.85, 2.87, 2.92], "Ge": [3.11, 3.13, 3.33]}, "guest_off_its_site_Å": 1.11, "largest_move_of_a_host_atom_Å": 1.54, "the_cell's_moment_μB": 0, "highest_filled_orbital": {"eV": 0.05, "percent_on_the_guest": 5}, "lowest_empty_orbital": {"eV": 1.37, "percent_on_the_guest": 13}}}}}, "structure": {"host": {"relaxed_in": "r²SCAN", "relaxed_by": "our DFT code", "cell": {"a": 5.547}, "sites": [["Ge", "4a", 0, 0, 0], ["Si", "4c", 0.25, 0.25, 0.25]], "starting_structure": "a calculated one from the Materials Project"}, "defect_in_r²SCAN": {"supercell_vectors_Å": [[-8.32, 0.0, 8.32], [0.0, 8.32, 8.32], [-8.32, 8.32, 0.0]], "the_16_nearest_atoms_from_the_guest_by_charge_Å": {"+1": [["Si", 1.93, -0.25, -1.89], ["Si", -1.92, -0.67, 1.95], ["Si", -1.05, 2.33, -1.35], ["Si", 1.38, 2.31, 1.08], ["Ge", -2.74, -1.7, -0.11], ["Ge", 0.14, -1.69, 2.77], ["Ge", 0.23, -1.61, -2.97], ["Ge", 3.0, -1.61, -0.19], ["Si", -1.16, -2.94, -1.48], ["Si", 1.52, -2.94, 1.19], ["Ge", -2.57, 1.48, 2.59], ["Ge", -2.55, 1.18, -2.88], ["Ge", 2.91, 1.18, 2.58], ["Si", -3.99, -0.22, -1.55], ["Si", 1.58, -0.22, 4.02], ["Ge", 0.18, -4.41, -0.15]], "0": [["Si", 1.91, -0.32, -1.92], ["Si", -1.89, -1.01, 1.89], ["Si", 1.49, 2.26, 0.97], ["Si", -0.97, 2.26, -1.48], ["Ge", -2.59, -1.84, -0.3], ["Ge", 0.3, -1.84, 2.6], ["Ge", 3.08, -1.72, -0.33], ["Ge", 0.33, -1.72, -3.09], ["Ge", -2.39, 1.26, 2.4], ["Si", 1.66, -3.1, 1.06], ["Si", -1.05, -3.1, -1.67], ["Ge", -2.45, 1.08, -3.02], ["Ge", 3.02, 1.08, 2.45], ["Si", 1.69, -0.34, 3.88], ["Si", -3.87, -0.34, -1.69], ["Ge", 0.35, 3.79, 2.43]], "-1": [["Si", 1.88, -0.41, -1.94], ["Si", 1.64, 2.18, 0.81], ["Si", -0.85, 2.17, -1.66], ["Si", -1.85, -1.39, 1.81], ["Ge", 0.47, -1.98, 2.38], ["Ge", -2.39, -1.97, -0.52], ["Ge", -2.27, 0.98, 2.25], ["Ge", 3.2, -1.85, -0.51], ["Ge", 0.48, -1.86, -3.25], ["Si", 1.84, -3.26, 0.89], ["Si", -0.91, -3.27, -1.88], ["Ge", 3.15, 0.95, 2.28], ["Ge", -2.31, 0.95, -3.18], ["Si", 1.82, -0.48, 3.7], ["Si", -3.73, -0.48, -1.85], ["Ge", 0.46, 3.66, 2.29]]}}}, "notes": {"on all the methods": ["Charges from +1 to −1 were calculated, in a supercell of 54 atoms whose images lie 11.8 Å apart. There, at one mean-value k-point, away from Γ, VASP relaxed 50 defect structures with PBEsol, and then, with r²SCAN, the best at each charge that the defect held. A relaxation stops, often at its first step in the second functional, once it is predicted to gain under 4 meV more in the first or 8 meV in the second (16 after its first step), and that gain is counted. One that runs out of steps may have up to 50 meV left. The size correction (after Kumagai and Oba) uses a static permittivity of 13.0. Of the structures in PBEsol, 36 began from random distortions, at charges of +1, 0 and −1. Where PBEsol left other forms near the best there, the lowest few were relaxed in r²SCAN too. Last, three in PBEsol began from the best structure of a nearby charge. That stage found no clearly lower state that is counted. Since the first supercell's size can decide between close structures, four more of them, at charges of 0 and −1, were relaxed in r²SCAN in a larger one too. No clearly lower state came of that.", "The 4f electrons of Gd are held in the core, so any band edge, level or trapping that they would bring is left out.", "At a charge of +1, 0 and −1 the larger supercell changed the energy by far more than is usual, so the two cells may have relaxed to different structures, and the energies and levels there are less sure.", "Only the nearest neighbours are listed, so longer bonds may be left out.", "Every value leaves out spin–orbit coupling, which in r²SCAN narrows the host's gap by 0.06 eV (7%).", "The host was relaxed with its symmetry kept. On a coarser k-mesh that both codes took, VASP's gap with the supercell's PAW files differs from our DFT code's in HSE06 by +0.009 eV (+0.9%), and in DD-RSH-CAM by +0.058 eV (+5.8%). The conduction-band bottom is set by our DFT code's gap, so depths below it from VASP's cells would change by as much against VASP's own.", "DD-RSH-CAM's share of exact exchange comes from the electronic permittivity in r²SCAN, and wasn't made self-consistent. Fitted to the screening in the random-phase approximation on r²SCAN's bands, its inverse range is 1.22 Å⁻¹.", "The search can still miss a lower structure. In 91 settled defects of a random sample, twelve further random starting structures at each charge that they held lowered the least energy at some Fermi level by over 0.1 eV in 11, in r²SCAN's first supercell. The median of those falls was 0.4 eV (17% of the gap), and the largest 1.9 eV. Counting unstable charges too, 27 of 424 states fell by over 0.1 eV. This record's values include no such further random structures.", "To scale any error here, 0.1 eV is 9.1% of this crystal's gap in HSE06. The tests and other runs of ours that the methods' notes cite mostly used earlier builds of the programs."], "on r²SCAN": ["Aligned by the mean electrostatic potential, HSE06's valence-band top lies 0.21 eV below r²SCAN's, and its conduction-band bottom 0.11 eV above r²SCAN's, whose gap is 0.78 eV with the supercell's settings. Unless it is said below, a deep level stays put while those edges move, so its depth changes by that edge's shift.", "With r²SCAN, VASP also relaxed the states that are stable or nearly so in a larger supercell, of 128 atoms whose images lie 15.7 Å apart, and corrected them likewise. That changed their energies by +0.93 eV at +1, +0.73 eV at 0 and +0.51 eV at −1. In that cell they and the perfect crystal were last relaxed with four k-points in place of one, which by itself changed their energies by up to 0.42 eV. The results include those changes, while the structures and the relaxation that follows a capture are the first cell's. Any other charge takes the change of the nearest one that was repeated. Counting from the valence-band top, the first cell alone gave (+1/0) at 0.47 eV; (0/−1) at 0.61 eV. A still larger cell might move (+1/0), (0/−1) and the formation energy by up to as much again, either way.", "At a charge of −1, it has 4 Si at 2.73 to 2.94 Å and 2 Ge at 3.13 Å, where Ge had 4 Si at 2.40 Å, and lies 1.1 Å off the site, and one Si atom has moved 1.5 Å away from the defect's site. At a charge of 0, with one unpaired electron and 58% of the atoms' spin on one Gd, two Si and two Ge, it has 4 Si at 2.72 to 2.87 Å and 2 Ge at 3.20 Å, where Ge had 4 Si at 2.40 Å, and lies 1.1 Å off the site, and one Si atom has moved 1.3 Å away from the defect's site. At a charge of +1, it has 4 Si at 2.71 to 2.90 Å and 2 Ge at 3.24 Å, where Ge had 4 Si at 2.40 Å, and lies 1.1 Å off the site, and one Si atom has moved 1.1 Å away from the defect's site.", "At a charge of 0 the defect can capture an electron from the conduction-band bottom, which frees 0.71 eV. The atoms then move, by 4.5 amu^½ Å in mass-weighted distance, and give 0.19 eV to phonons, so the emission peaks at 0.51 eV. By the forces that set off that motion, the phonons' mean energy is 22 meV, and so the Huang–Rhys factor is 8.8. That makes the band 0.15 eV wide at half its height in the cold, and 0.24 eV at 300 K. The two states' parabolas cross 0.34 eV up, which is the classical barrier to capture without light. Any error in HSE06's gap passes into these energies. Stiff modes rule the phonons' mean energy, so the Huang–Rhys factor is a lower bound. This isn't the light of a transition within Gd's own d or f shells, which wasn't calculated. In our tests of an earlier version of this method in GaN, emission peaks were 0.15 to 0.9 eV too low, or 4 to 26% of its gap.", "The supercell's shape and volume were held, and the strain around this Gd reaches its images, so the formation energies may be too high or too low.", "The charge 0 is stable by only 0.06 eV, which is within this method's error, so it may not be stable at all.", "The formation energies count from the elements at 0 K, and not from a real growth, since a compound that limits that is held out so that predictions can be checked on it. So they don't tell how readily the defect forms, and may be below zero."], "on HSE06": ["Our DFT code then relaxed the perfect cell and three of the defect's structures in HSE06, on the same lattice. The perfect cell's atoms hardly moved. The valence-band top is the perfect cell's highest level, moved by HSE06's step from its k-point to the true top, and the gap of 1.1 eV is HSE06's by our DFT code.", "At each structure's end our DFT code searched for a lower electronic state, with the net spin free. The atoms were held in that search, so it can miss a state that is lower only once they have moved. For the states that count it found none more than 0.03 eV lower.", "With r²SCAN, VASP also relaxed the states that are stable or nearly so in a larger supercell, of 128 atoms whose images lie 15.7 Å apart, and corrected them likewise. That changed their energies by +0.93 eV at +1, +0.73 eV at 0 and +0.51 eV at −1. In that cell they and the perfect crystal were last relaxed with four k-points in place of one, which by itself changed their energies by up to 0.42 eV. HSE06 wasn't run in that cell, and its energies at those charges are given the same changes. A still larger cell might move a level by up to as much again, either way. Any other charge takes the change of the nearest one that was repeated.", "As the Fermi level rises through the gap, the defect's charge goes from +1 to 0, then −1. (+1/0) lies 0.25 eV above the valence-band top and 0.84 eV below the conduction-band bottom. (0/−1) lies 0.31 eV above the valence-band top and 0.78 eV below the conduction-band bottom.", "Counting from the valence-band top, the study from r²SCAN's energies, in the same gap, has (+1/0) at 0.27 eV; (0/−1) at 0.39 eV.", "At a charge of −1, it has 4 Si at 2.74 to 2.92 Å and 3 Ge at 3.13 to 3.34 Å, where Ge had 4 Si at 2.40 Å, and lies 1.1 Å off the site, and one Si atom has moved 1.5 Å away from the defect's site. At a charge of 0, with one unpaired electron and 48% of the atoms' spin on two Si, one Gd and two Ge, it has 4 Si at 2.72 to 2.89 Å and 2 Ge at 3.19 Å, where Ge had 4 Si at 2.40 Å, and lies 1.1 Å off the site, and one Si atom has moved 1.3 Å away from the defect's site. At a charge of +1, it has 4 Si at 2.72 to 2.91 Å and 2 Ge at 3.24 Å, where Ge had 4 Si at 2.40 Å, and lies 1.2 Å off the site, and one Si atom has moved 1.1 Å away from the defect's site.", "The defect's own relaxation in HSE06 gained 0.01 eV at +1, 0.01 eV at 0 and 0.01 eV at −1.", "At a charge of 0 the defect can capture an electron from the conduction-band bottom, which frees 0.78 eV. The atoms then move, by 4.6 amu^½ Å in mass-weighted distance, and give 0.26 eV to phonons, so the emission peaks at 0.53 eV. By the forces that set off that motion, the phonons' mean energy is 23 meV, and so the Huang–Rhys factor is 11. That makes the band 0.18 eV wide at half its height in the cold, and 0.28 eV at 300 K. The two states' parabolas cross 0.27 eV up, which is the classical barrier to capture without light. Any error in HSE06's gap passes into these energies. Stiff modes rule the phonons' mean energy, so the Huang–Rhys factor is a lower bound. This isn't the light of a transition within Gd's own d or f shells, which wasn't calculated. This hybrid's light, as it's calculated here, wasn't checked against measurement.", "The charge 0 is stable by only 0.03 eV, which is within this method's error, so it may not be stable at all."], "on DD-RSH-CAM": ["Our DFT code then relaxed the perfect cell and three of the defect's structures in DD-RSH-CAM, on the same lattice. The perfect cell's atoms hardly moved. The valence-band top is the perfect cell's highest level, moved by DD-RSH-CAM's step from its k-point to the true top, and the gap of 1.0 eV is DD-RSH-CAM's by our DFT code. DD-RSH-CAM's share of exact exchange falls from 100% at short range to 8% at long range, which is the inverse of the crystal's electronic permittivity, and is half way between at 0.4 Å.", "At each structure's end our DFT code searched for a lower electronic state, with the net spin free. The atoms were held in that search, so it can miss a state that is lower only once they have moved. For the states that count it found none more than 0.03 eV lower.", "With r²SCAN, VASP also relaxed the states that are stable or nearly so in a larger supercell, of 128 atoms whose images lie 15.7 Å apart, and corrected them likewise. That changed their energies by +0.93 eV at +1, +0.73 eV at 0 and +0.51 eV at −1. In that cell they and the perfect crystal were last relaxed with four k-points in place of one, which by itself changed their energies by up to 0.42 eV. DD-RSH-CAM wasn't run in that cell, and its energies at those charges are given the same changes. A still larger cell might move a level by up to as much again, either way. Any other charge takes the change of the nearest one that was repeated.", "As the Fermi level rises through the gap, the defect's charge goes from +1 to 0, then −1. (+1/0) lies 0.24 eV above the valence-band top and 0.77 eV below the conduction-band bottom. (0/−1) lies 0.29 eV above the valence-band top and 0.72 eV below the conduction-band bottom.", "Counting from the valence-band top, the study from r²SCAN's energies, in HSE06's gap of 1.1 eV, has (+1/0) at 0.27 eV; (0/−1) at 0.39 eV. That puts (+1/0) 0.82 eV and (0/−1) 0.71 eV below HSE06's conduction-band bottom.", "At a charge of −1, it has 4 Si at 2.74 to 2.92 Å and 3 Ge at 3.11 to 3.33 Å, where Ge had 4 Si at 2.40 Å, and lies 1.1 Å off the site, and one Si atom has moved 1.5 Å away from the defect's site. At a charge of 0, with one unpaired electron and 46% of the atoms' spin on two Si, one Gd and two Ge, it has 4 Si at 2.73 to 2.89 Å and 2 Ge at 3.18 Å, where Ge had 4 Si at 2.40 Å, and lies 1.1 Å off the site, and one Si atom has moved 1.3 Å away from the defect's site. At a charge of +1, it has 4 Si at 2.73 to 2.91 Å and 2 Ge at 3.23 Å, where Ge had 4 Si at 2.40 Å, and lies 1.2 Å off the site, and one Si atom has moved 1.1 Å away from the defect's site.", "The defect's own relaxation in DD-RSH-CAM gained 0.02 eV at +1, 0.02 eV at 0 and 0.01 eV at −1.", "At a charge of 0 the defect can capture an electron from the conduction-band bottom, which frees 0.72 eV. The atoms then move, by 4.7 amu^½ Å in mass-weighted distance, and give 0.25 eV to phonons, so the emission peaks at 0.47 eV. By the forces that set off that motion, the phonons' mean energy is 22 meV, and so the Huang–Rhys factor is 11. That makes the band 0.17 eV wide at half its height in the cold, and 0.27 eV at 300 K. The two states' parabolas cross 0.22 eV up, which is the classical barrier to capture without light. Any error in DD-RSH-CAM's gap passes into these energies. Stiff modes rule the phonons' mean energy, so the Huang–Rhys factor is a lower bound. This isn't the light of a transition within Gd's own d or f shells, which wasn't calculated. This hybrid's light, as it's calculated here, wasn't checked against measurement.", "The charge 0 is stable by only 0.02 eV, which is within this method's error, so it may not be stable at all."]}, "run_times": ["HSE06 single point, with a search for lower states, in our DFT code (54 atoms): 322 s on 8 vCPUs (AMD EPYC).", "HSE06 relaxation, with a search for lower states, in our DFT code (54 atoms): 127 s on 8 vCPUs (AMD EPYC).", "HSE06 band edges of the host in our DFT code (2 atoms): 5 s on 16 vCPUs (AMD EPYC).", "HSE06 relaxation, with a search for lower states, in our DFT code (54 atoms): 23 s on one H100.", "HSE06 relaxation, with a search for lower states, in our DFT code, 2 runs (54 atoms): 21 to 25 s each on one H200.", "DD-RSH-CAM single point, with a search for lower states, in our DFT code (54 atoms): 313 s on 8 vCPUs (AMD EPYC).", "DD-RSH-CAM relaxation, with a search for lower states, in our DFT code (54 atoms): 155 s on 8 vCPUs (AMD EPYC).", "DD-RSH-CAM band edges of the host in our DFT code (2 atoms): 14 s on 16 vCPUs (AMD EPYC).", "DD-RSH-CAM relaxation, with a search for lower states, in our DFT code, 3 runs (54 atoms): 25 to 31 s each on one H200.", "HSE06 single point, with a search for lower states, in our DFT code (54 atoms): 12 s on one H200.", "DD-RSH-CAM single point, with a search for lower states, in our DFT code (54 atoms): 12 s on one H200.", "HSE06 single point of a reference in our DFT code, 2 runs (2 atoms): 19 to 37 s each on 8 vCPUs (AMD EPYC).", "r²SCAN single point, with a search for lower states, in our DFT code, 4 runs (54 atoms): 52 to 170 s each on 8 vCPUs (AMD EPYC, Intel Xeon).", "r²SCAN single point of a reference in our DFT code, 2 runs (2 atoms): 3 to 4 s each on 8 vCPUs (AMD EPYC)."]}